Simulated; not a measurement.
{"formula": "CrBr3", "space_group": "R-3", "property": "a first look at the phonon spectrum and its stability", "method": {"name": "harmonic phonons in a learned potential, starting from the crystal as relaxed in r²SCAN+U+rVV10 (U = 1 eV on Cr)", "program": "the learned potential PET-OMat", "settings": {"potential": "PET-OMat"}, "run_in": "PET-OMat", "by_quantity": ["standard entropy: PET-OMat, harmonic, on a structure that the potential relaxed and DFT didn't, at 298 K", "heat capacity: PET-OMat, harmonic, at constant volume, on a structure that the potential relaxed and DFT didn't, at 298 K", "highest phonon at Γ without LO–TO splitting: PET-OMat, harmonic, on a structure that the potential relaxed and DFT didn't"], "in_general": "The potential, and not DFT, relaxes the crystal. Force constants come from moving each atom in a supercell. A potential has no electric fields or spins, so the LO–TO splitting is missing. In PET-MAD, 14 of 217 non-magnetic crystals known at room temperature have imaginary modes, and nine in ten of the stable ones' entropies lie within 8% of measured ones (CRC Handbook; Robie and Hemingway, 1995). The potential gives the forces, and no DFT is run. Our own scripts relax the crystal, and find the force constants and frequencies at the calculated wavevectors. phonopy interpolates, and the scripts sum over its modes.", "caveats": ["The potential has no electric fields, so a polar insulator's LO–TO splitting is missing, and the top of its spectrum may be too low. PET-OMat learned no dispersion forces, so the low modes that move whole layers, chains or molecules are unsure.", "It is sometimes given in P3, a subgroup of this structure's R-3."]}, "notes": ["Dispersion: every mode's frequency in cm⁻¹ along three lines from Γ, in the reciprocal axes of the conventional cell, up to the wave that doubles the primitive cell. A point with * is interpolated."], "caution": "Some of these results are doubtful; see the notes after them.", "structure": {"cell": {"a": 6.34, "c": 18.343}, "sites": [["Cr", "6c", 0, 0, 0.1664], ["Br", "18f", -0.0184, 0.3159, 0.0883]], "relaxed_in": "r²SCAN+U+rVV10 (U = 1 eV on Cr)", "starting_structure": "a measured one from the Crystallography Open Database"}, "values": {"has_no_imaginary_phonon_by_a_learned_potential": true, "lowest_optical_phonon_at_Γ_(negative_if_imaginary)_by_a_learned_potential_in_cm⁻¹": 63, "highest_phonon_at_Γ_without_the_LO_shift_by_a_learned_potential_in_cm⁻¹": 285, "lowest_phonon_among_the_waves_that_double_the_cell_(negative_if_imaginary)_by_a_learned_potential_in_cm⁻¹": 4, "most_imaginary_phonon_(negative_or_0_if_there_is_none)_by_a_learned_potential_in_cm⁻¹": 0, "top_of_the_phonon_spectrum_by_a_learned_potential_in_cm⁻¹": 291, "mean_phonon_frequency_by_a_learned_potential_in_cm⁻¹": 140, "ratio_of_the_lowest_phonon_gap's_upper_edge_to_its_lower_(1_if_there_is_no_gap)_by_a_learned_potential": 1.07, "zero-point_energy_by_a_learned_potential_in_meV_per_atom": 26.0, "vibrational_entropy_at_298_K_by_a_learned_potential_in_J/(K·mol_of_atoms)": 40.0, "harmonic_heat_capacity_at_298_K_by_a_learned_potential_in_J/(K·mol_of_atoms)": 23.8}, "notes_on_the_results": {"notes": ["Harmonic phonons in the learned potential PET-OMat, which learned PBE, from moving each atom in a supercell at least 20 Å across. The potential itself relaxed the crystal, to 31.24 Å³ per atom (17% more than in r²SCAN+U+rVV10, with c 13% longer), and every value here is for that structure, which DFT didn't relax. The potential has no electric fields, so a polar insulator's LO–TO splitting is missing, and the top of its spectrum may be too low. PET-OMat learned no dispersion forces, so the low modes that move whole layers, chains or molecules are unsure. PET-OMat takes no spins as input, and learned mostly from parallel ones.", "Structure as PET-OMat, and not DFT, relaxed it: {\"group\": \"R-3\", \"cell\": {\"a\": 6.451, \"c\": 20.801}, \"sites\": [[\"Cr\", \"6c\", 0, 0, 0.1667], [\"Br\", \"18f\", -0.0262, 0.3072, 0.0975]]} Neighbours: Cr has 6 Br at 2.52 Å [CrBr₆ octahedron, angles 85 to 94°]. Br has 2 Cr at 2.52 Å (95° apart). The shortest Cr–Cr distance is 3.72 Å.", "Stability: no mode is imaginary at the wavevectors that were calculated. Between them the interpolation dips to 5i cm⁻¹ in a few modes, which is probably its own error. But the mode of 4 cm⁻¹ at q = (0, 0, 3/2) is within the calculation's noise of zero, and so might be imaginary. A weak instability to a uniform strain can be missed. Here q is in the reciprocal axes of the conventional cell.", "At Γ the optical modes are at 63 (×2), 70, 89, 98 (×2), 111, 130 (×2), 140 (×2), 144 (×2), 166, 170, 219, 234 (×2), 258 (×2) and 285 cm⁻¹. The whole spectrum's top is 291 cm⁻¹.", "On the zone's boundary, where a wave doubles the cell, the lowest mode at each point is 4 cm⁻¹ at q = (0, 0, 3/2), 29 cm⁻¹ at q = (1/2, 0, 1/2) and 30 cm⁻¹ at q = (0, 1/2, 1). The softest has 82% of its kinetic energy on Br and 18% on Cr, and moves the atoms mostly perpendicular to c.", "Branches, with each element's share of their kinetic energy: 16 from 0 to 154 cm⁻¹ (93% Br); 2 from 166 to 170 cm⁻¹ (100% Br); 1 from 218 to 221 cm⁻¹ (77% Cr, 23% Br); 2 from 233 to 250 cm⁻¹ (79% Cr, 21% Br); 3 from 258 to 291 cm⁻¹ (83% Cr, 17% Br). The widest gap between them spans 48 cm⁻¹. The lowest gap runs from 154 to 166 cm⁻¹, and the frequency of its upper edge is 1.07 times that of its lower edge.", "The mean frequency is 140 cm⁻¹. By element it is 218 for Cr and 113 for Br. At 298 K the root-mean-square displacement along one axis, averaged over all directions, is 0.181 Å for Cr and 0.199 Å for Br. No displacement here counts as a value, and each may be far off, since they rest on the longest waves, which the interpolation makes too soft.", "The zero-point energy is 26.0 meV per atom, and the vibrational free energy, with it, is −43 meV per atom at 298 K, −197 at 600 K and −462 at 1000 K. At 298 K the entropy is 40.0 and the heat capacity at constant volume 23.8 J/(K·mol of atoms), which is 95% of 3R. These leave out anharmonicity, thermal expansion and any part of the electrons or spins.", "Along (ζ, 0, 0), ζ = 0: 0 (×3), 63 (×2), 70, 89, 98 (×2), 111, 130 (×2), 140 (×2), 144 (×2), 166, 170, 219, 234 (×2), 258 (×2), 285; ζ = 3/8*: 24, 35, 56, 63, 71, 76, 80, 83, 103, 107, 113, 131, 137, 141, 148, 150, 167, 167, 220, 234, 250, 264, 271, 275; ζ = 3/4: 17, 27, 48, 63, 65, 72, 83, 84, 102, 113, 121, 129, 138, 140, 147, 148, 166, 168, 220, 233, 246, 263, 264, 281; ζ = 9/8*: 13, 14, 25, 63, 64, 70, 87, 92, 99, 113, 128, 130, 139, 140, 146, 146, 166, 168, 219, 234, 240, 259, 260, 288; ζ = 3/2: 30, 43, 45, 65, 77, 79, 81, 87, 99, 100, 109, 131, 136, 141, 148, 150, 166, 167, 220, 235, 247, 264, 270, 275.", "Along (ζ, ζ, 0), ζ = 0: as above; ζ = 1/6*: 17, 35, 50, 63, 65, 74, 82, 82, 103, 109, 124, 127, 137, 141, 146, 150, 167, 168, 220, 234, 249, 263, 269, 277; ζ = 1/4: 30, 46, 59, 60, 64, 79, 80, 86, 92, 108, 122, 123, 136, 143, 146, 153, 167, 167, 220, 235, 245, 267, 271, 276; ζ = 1/3*: 41, 41, 59, 68, 68, 74, 80, 80, 91, 115, 119, 119, 135, 144, 144, 154, 166, 167, 220, 238, 239, 268, 271, 276; ζ = 1/2: 30, 43, 45, 65, 77, 79, 81, 87, 99, 100, 109, 131, 136, 141, 148, 150, 166, 167, 220, 235, 247, 264, 270, 275.", "Along (0, 0, ζ), ζ = 0: as above; ζ = 3/8*: 4i (×2), 5, 63 (×2), 70, 89, 98 (×2), 110, 130 (×2), 140 (×2), 144 (×2), 166, 170, 219, 234 (×2), 258 (×2), 286; ζ = 3/4*: 5i (×2), 10, 63 (×2), 70, 89, 98 (×2), 110, 130 (×2), 140 (×2), 144 (×2), 166, 169, 218, 234 (×2), 258 (×2), 288; ζ = 9/8*: 2i (×2), 14, 63 (×2), 70, 89, 98 (×2), 110, 130 (×2), 141 (×2), 144 (×2), 166, 169, 218, 234 (×2), 258 (×2), 291; ζ = 3/2: 4 (×2), 15, 63 (×2), 70, 89, 98 (×2), 110, 130 (×2), 141 (×2), 144 (×2), 166, 169, 218, 234 (×2), 258 (×2), 291."], "on_the_method": {"caveats": ["The mode of 4 cm⁻¹ at q = (0, 0, 3/2) is within the calculation's noise of zero, and so might be imaginary.", "Stability: no mode is imaginary at the wavevectors that were calculated. Between them the interpolation dips to 5i cm⁻¹ in a few modes, which is probably its own error. But the mode of 4 cm⁻¹ at q = (0, 0, 3/2) is within the calculation's noise of zero, and so might be imaginary."]}}, "run_times": {"this_calculation": ["The learned potential PET-OMat, relaxation, and finite-displacement phonons in a supercell (256 atoms, 48 displacements): 30 s on 4 vCPUs (Intel Xeon).", "phonopy, phonon spectrum and thermal properties from given force constants (8 atoms): 2 s on 4 vCPUs (Intel Xeon).", "phonopy, phonon dispersion from given force constants (8 atoms): 1 s on 4 vCPUs (Intel Xeon).", "Together these used 2.2 vCPU-minutes."]}}